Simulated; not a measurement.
{"formula": "Tl2TeO3", "space_group": "P2_1/c", "property": "band gap", "method": {"name": "HSE06, without phonons or spin–orbit coupling, but for the values that name the coupling", "program": "dft", "known_error": "In our tests on 150 semiconductors to which it gave 1 to 4 eV, HSE06 missed the measured gap by 0.3 eV on average, and was up to about 1 eV too narrow in ionic ones."}, "notes": ["HSE06's band edges were sought on its k-mesh, at points where the ground state's bands lie at or near their edges, and where its own levels pointed to a narrower gap. So a place that symmetry doesn't fix is usually taken from those bands, and is only rough.", "The change that spin–orbit coupling makes to the gap is from HSE06 made self-consistent with it.", "In our tests on 16 gaps under 4 eV, HSE06 with the coupling was 0.2 eV narrower than measured on average, and it can be 1 eV narrower in an ionic crystal.", "Coordinates of k are in the reciprocal axes of the conventional cell."], "values": {"band_gap_eV": 3.1, "gap_type": "indirect, but nearly direct", "valence_top_at": "near k = (0, 0.25, 0)", "conduction_bottom_at": "near k = (0, 0.33, 0)", "least_direct_gap_eV": 3.12, "least_direct_gap_at": "near k = (0, 0.33, 0)", "band_gap_with_spin_orbit_eV": 3.0, "least_direct_gap_with_spin_orbit_eV": 3.02}, "structure": {"cell": {"a": 8.877, "b": 4.824, "c": 11.693, "beta": 109.48}, "sites": [["Tl", "4e", 0.0044, 0.2348, 0.3854], ["Tl", "4e", 0.3079, 0.2305, 0.1884], ["Te", "4e", 0.3339, 0.7494, 0.4291], ["O", "4e", 0.1142, 0.7006, 0.3424], ["O", "4e", 0.3312, 0.1384, 0.4265], ["O", "4e", 0.4078, 0.6956, 0.2976]], "relaxed_in": "r²SCAN+rVV10", "starting_structure": "a calculated one from the Materials Cloud three-dimensional crystals database, as copied in the data set Massive Atomic Diversity"}, "ground_state": {"method": "r²SCAN+rVV10", "program": "dft", "energy_above_hull_meV_per_atom": 0, "band_gap_eV": 2.6, "band_gap_with_spin_orbit_eV": 2.5, "magnetic_order": "none"}, "notes_on_the_results": {"notes": ["At their nearest, the two edges' k-points lie 0.11 Å⁻¹ apart."]}, "run_times": {"this_property": ["HSE06 single point with band energies, 2 runs (24 atoms): 30 s (12 k-points, bands at 1 k-point) and 55 s (18 k-points, bands at 8 k-points) on 16 vCPUs (AMD EPYC).", "HSE06+SOC single point with band energies (24 atoms, 12 k-points, bands at 1 k-point): 2.5 min on 32 vCPUs (AMD EPYC).", "Together these used 1.7 vCPU-hours."]}}